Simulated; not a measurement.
{"formula": "Ba4AgInO", "space_group": "Cmcm", "property": "magnetic ground state among collinear orders", "method": {"name": "r²SCAN", "program": "dft", "known_error": "On metals with no moment on V to Ni or in an f shell in our tests, it told rightly whether a magnet has a net moment or is an antiferromagnet in 4 of 7, gave moments to 7 of 18 that have no magnetic order, and made weak magnets' moments several times too large. Its competing phases and elements may have used any of our builds. Put on one zero, their energies agreed within 0.13 meV per atom in nine of ten, but about one magnetic run in fifty ended in another state."}, "notes": ["The moments are spins alone, and a site's is that within a sphere whose radius is about 0.4 of its atom's shortest bond.", "A label such as Ba1 counts that element's sites, in the structure's order.", "The polarisation is averaged over about 0.1 eV.", "This is the lowest state found from two collinear starts."], "caution": "Some of these results are doubtful; see the notes after them.", "structure": {"cell": {"a": 7.427, "b": 18.442, "c": 7.616}, "sites": [["Ba", "4c", 0, 0.065, 0.25], ["Ba", "4c", 0, 0.4154, 0.25], ["Ba", "8d", 0.25, 0.25, 0], ["Ag", "4c", 0, 0.8794, 0.25], ["In", "4c", 0, 0.6135, 0.25], ["O", "4c", 0, 0.2732, 0.25]], "relaxed_in": "r²SCAN", "starting_structure": "a calculated one from the Alexandria database"}, "values": {"magnetic_order": "ferromagnetic", "kind_of_order_is_decided_in_this_method": false, "net_moment_μB_per_formula_unit": 0.23, "magnetisation_T": 0.01, "site_moments_μB": {"Ba1": 0.04, "Ag": 0.05, "In": -0.07}, "spin_polarisation_at_fermi_level_percent": 27}, "ground_state": {"method": "r²SCAN", "program": "dft", "energy_above_hull_meV_per_atom": 98}, "notes_on_the_results": {"notes": ["The magnetic order is undecided, since no order with opposed spins was tried. The values are for parallel spins. DFT often gives a metal weak moments that the real one lacks, so this one's may not be real."]}}